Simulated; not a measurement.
{"material": "amorphous C₅₃H₄₀Si₇ at 1.927 g/cm³", "nominal_atomic_percent": {"C": 53.0, "H": 40.0, "Si": 7.0}, "how_its_cells_were_made": "Learned potentials (NEPs) cooled 6 melts of about 140 atoms (starting temperature 3900 to 4000 K) at 8.7 to 35 K/ps, at the stated density. Of several coolings of each, the amorphous one of lowest energy was annealed by the learned potential PET-MAD. The amorphous ones were 6 from NEP89. VASP, in r²SCAN+rVV10 without spin, then relaxed each glass's atoms at 0 K. Springs hindered gas molecules from forming while it was hot. The density is an input. So fast a quench leaves far more dangling bonds than a real film has, and the composition may really crystallise or unmix.", "remarks": ["Some of these results are doubtful; see the notes after them."], "cells": 6, "density": {"method": "It's an input.", "g_per_cm3": 1.93}, "pressure": {"method": "The static pressure at that density, in r²SCAN+rVV10 by our DFT code.", "known_error": "It was within 1.5 GPa of VASP's in 19 films. It depends on the quench, and isn't a prediction of a deposited film's stress.", "gpa": 6.1}, "thermal_conductivity": {"method": "Calculated by the harmonic theory of Allen and Feldman, in r²SCAN+rVV10 without spin, by our plane-wave PAW DFT code. That relaxed each cell's atoms again at its volume, to 0.003 eV/Å, and found its force constants by perturbation theory, at 500 eV and the k-point (¼, ¼, ¼). They were interpolated to 4×4×4 wavevectors. The long-ranged forces of the Born charges are left out in every cell, where the filled and empty levels at that k-point, which may be a defect's, lie within 0.5 eV, and the levels there are smeared by 0.05 eV. A mode's diffusivity sums its couplings to the others by the heat flux, and we gave that sum's delta function a Gaussian's standard deviation of 2.2 to 2.3 meV, which is four spacings of the lower half of the modes. The modes have Bose–Einstein statistics, and the structure is frozen at every temperature. Anharmonicity, the long free paths of sound waves, any electrons' heat and a film's interfaces are left out.", "known_error": "It failed its check, and can read far too low. For 17 films of silicon nitride, silicon and carbon at room temperature, it gave a median 0.7 of the measured value, and 0.4 to 1.0 for eight in ten. It told them apart no better than one constant does. Hydrogenated silicon came out at a third of the measured value, and a bulk diamond-like carbon at under a tenth. Three carbon films read 0.8 to 1.5 at room temperature, and 0.4 to 0.9 at 100 K.", "numerical_tests": "In tests on ten networks' cells, more k-points moved the value at 300 K by 1% or less, and the Born charges' forces by up to 3%. Twice the atoms raised silicon's by 11%. VASP's force constants, with our own sum, agreed within about 1% in one cell.", "at_300_k_w_per_m_k": 0.856, "its_standard_error_over_the_cells": 0.02, "by_cell_at_300_k_w_per_m_k": {"1": 0.808, "2": 0.837, "3": 0.963, "4": 0.8, "5": 0.841, "6": 0.886}, "thermal_diffusivity_at_300_k_mm2_per_s": 0.454, "by_temperature_w_per_m_k": {"100 K": 0.349, "150 K": 0.525, "200 K": 0.663, "250 K": 0.771, "300 K": 0.856, "400 K": 0.977, "500 K": 1.06, "600 K": 1.11}}, "minimum_thermal_conductivity": {"method": "Cahill and Pohl's formula, for comparison, with the speeds of sound from Voigt's averages of VASP's r²SCAN+rVV10 elastic constants. For those a learned potential proposed how the ions follow a strain.", "known_error": "For 17 films, the value at 300 K was a median 0.75 of the measured one, and 0.55 to 1.5 for eight in ten. It told them apart no better than one constant does.", "longitudinal_and_transverse_speeds_km_per_s": [8.69, 4.74], "at_300_k_w_per_m_k": 1.8, "at_high_temperature_w_per_m_k": 2.6}, "thermodynamics": {"method": "Our harmonic sums over the same r²SCAN+rVV10 modes of our DFT code, at constant volume.", "known_error": "They weren't checked against measurements. They leave out anharmonicity, expansion, the glass transition and the configurational entropy.", "heat_capacity_j_per_g_k": {"100 K": 0.254, "150 K": 0.442, "200 K": 0.626, "250 K": 0.805, "300 K": 0.978, "400 K": 1.29, "500 K": 1.55, "600 K": 1.75}, "vibrational_entropy_at_300_k_j_per_k_and_mole_of_atoms": 6.58, "zero_point_energy_mev_per_atom": 212.0}, "vibrations": {"method": "Our sums over the same harmonic r²SCAN+rVV10 modes and Allen–Feldman diffusivities of our DFT code, with the cells pooled. A participation ratio is 1 where all atoms share a mode's energy equally.", "known_error": "They weren't checked against measurements. In four cells of various glasses, VASP's wavenumbers agreed within about 5 cm⁻¹ (root mean square). So small a cell describes the lowest band poorly, and overstates a localised mode's participation ratio.", "columns": ["per cent of the modes", "their mean diffusivity in mm²/s", "per cent of the conductivity at 300 K", "their mean participation ratio at Γ"], "by_wavenumber_per_cm": {"0 to 200": [6.7, 0.833, 34.5, 0.27], "200 to 400": [12.5, 0.526, 35.9, 0.31], "400 to 600": [11.1, 0.383, 17.5, 0.31], "600 to 800": [10.6, 0.268, 7.8, 0.26], "800 to 1000": [10.6, 0.147, 2.6, 0.18], "1000 to 1200": [10.8, 0.102, 1.0, 0.17], "1200 to 1400": [12.9, 0.072, 0.5, 0.14], "1400 to 1600": [9.8, 0.039, 0.1, 0.09], "1600 to 1800": [1.5, 0.012, 0.0, 0.04], "1800 to 2000": [0.1, 0.0, 0.0, 0.02], "2000 to 2200": [0.1, 0.0, 0.0, 0.01], "2200 to 2400": [0.4, 0.0, 0.0, 0.01], "2600 to 2800": [0.1, 0.001, 0.0, 0.01], "2800 to 3000": [2.0, 0.002, 0.0, 0.01], "3000 to 3200": [9.0, 0.003, 0.0, 0.02], "3200 to 3400": [1.8, 0.001, 0.0, 0.01]}}, "notes_on_the_results": {"remarks": ["The cells together hold free molecules, which a real film might lose: 2 C2H6, 2 CH4."]}, "run_times": ["r²SCAN+rVV10 relaxation, perturbation theory and Allen–Feldman sums in our DFT code, 6 runs (139 to 141 atoms): 608 to 840 s each on 16 vCPUs (AMD EPYC)."]}